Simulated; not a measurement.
{"material": "amorphous Al₀.₉B₀.₁O₁.₅ on Si", "family": "amorphous insulators on silicon, germanium and other cubic channels", "design": {"channel": "Si", "host": "Al", "guest": "B", "share": 0.1, "nitrogen": 0}, "what": "one periodic stack of amorphous Al₀.₉B₀.₁O₁.₅ and Si(001), with two interfaces", "formula": "Al49B5O97Si88", "method": "A stack is periodic, with two abrupt interfaces on Si(001), and has no native oxide, interlayer, hydrogen or fixed charge. The insulator has just enough extra anions to take the electrons of the faces' cut bonds. The insulator was melted and quenched between the faces by the learned potential PET-MAD, with every mass set to 25 u, under restraints that keep the channel whole, its back bonds free of anions, the anions apart and the film unpolarised. Then r²SCAN relaxed it for up to about eight steps at one k-point, with the channel's inner planes held, and lined up the two sides by the potentials at their atoms. The insulator's edges are medians over 6 cells of the glass alone, which PET-MAD quenched and r²SCAN relaxed. They are from PBE0 with 1/ε∞ of exact exchange, in one snapshot of PET-MAD's zero-point and 300 K vibrations. The channel's edges are HSE06's at r²SCAN's lattice, with the valence edge raised as spin–orbit coupling raises r²SCAN's. The code is our DFT code, but for the channel's lattice and spin–orbit shift and the glass's ε∞, which are VASP's.", "check_against_measurements": {"summary": "This method failed its check, against internal photoemission from one group on 12 channels and photoemission from seven groups on silicon. Between channels, a change in the insulator's conduction edge over the channel's valence edge was 0.68 eV off (root mean square), where 0.5 was allowed and predicting no change gives 0.70. A change of insulator was 0.69 eV off for electrons, against 0.64, and 0.87 for holes, against 0.92. Without silica, both were about twice as far off as predicting no change. Against internal photoemission, the conduction edges of insulators other than silica lay 0.5 eV too low on silicon, on average, and 0.5 eV too high on germanium. Barriers for holes were 0.7 eV too high on average, and Al₂O₃'s and HfO₂'s on silicon 0.9 to 2.3 eV too high. Nine of the alloy channels weren't compared, SiGe among them. The channel's gap, which the barrier for electrons subtracts, is unchecked, as are the density, the permittivity and the bonds.", "properties": {}}, "caveats": ["The potential feels no long-range field, and it sets where the ions near the interface end up, and so the interface's dipole. Melting eight pairs again in r²SCAN moved their mean barriers by up to 0.7 eV, and the standard errors leave that out.", "A stack has a gap if r²SCAN gives it over 0.3 eV at its one k-point. The others are averaged in, and the mean is unsound if they are the majority.", "By our own rule, a cell is partly crystallised if its cations' strongest Bragg peak is over half a perfect crystal's. Glassy ones have 0.15 to 0.4 of it, and some lie between.", "The hybrid's gaps of these glasses can miss those of real films by about 2 eV either way. Silica's is 9.9 eV against a measured 8.9 (Afanas'ev and Stesmans, 2000)."], "why_null": "On silicon, melts by this potential put the conduction edges of Al₂O₃, AlN and ZrO₂ 0.9 to 1.7 eV below those from internal photoemission, so such melts' barriers are left null where the cations are mostly Al or mostly Zr.", "against_photoemission": "This very pair wasn't compared. In the check's Al₂O₃ on Si, the insulator's conduction edge over the channel's valence edge is 1.37 eV below the median of 4 series of measurements (whose values span 0.6 eV), and the barrier for holes is 1.87 eV above the median of 6 series of measurements (whose values span 1.0 eV). This design may miss by another amount.", "this_stack": {"electron_barrier_ev": null, "hole_barrier_ev": null, "r2scan_gap_at_one_k_point_ev": 0.73}, "mean_of_all_stacks": {"electron_barrier_ev": null, "hole_barrier_ev": null, "percent_with_a_gap": 100.0}, "partly_crystallised": false, "strongest_bragg_peak_of_the_cations": 0.181, "mean_atom_of_the_channel_faces": {"bonds_to_insulator_anions": 2.0, "bonds_to_insulator_cations": 0.0, "bonds_along_the_face": 0.0, "share_with_under_four_bonds": 0.0}, "largest_force_left_ev_angstrom": 0.105, "quench_ps": 14.1, "structure_from_learned_potential": {"lattice_angstrom": [[10.88, 0.0, 0.0], [0.0, 10.88, 0.0], [0.0, 0.0, 31.958]], "sites_fractional": [["Si", 0.979, 0.9765, 0.4272], ["Si", 0.2838, 0.2604, 0.4259], ["Si", 0.9956, 0.4971, 0.4156], ["Si", 0.202, 0.6914, 0.4288], ["Si", 0.4894, 0.0241, 0.4302], ["Si", 0.8055, 0.2821, 0.4314], ["Si", 0.478, 0.4779, 0.4272], ["Si", 0.7636, 0.7803, 0.4319], ["Si", 0.1323, 0.366, 0.3825], ["Si", 0.3758, 0.1248, 0.3791], ["Si", 0.12, 0.8609, 0.3866], ["Si", 0.366, 0.6165, 0.3847], ["Si", 0.6357, 0.3735, 0.3892], ["Si", 0.8799, 0.1258, 0.385], ["Si", 0.6239, 0.8908, 0.3885], ["Si", 0.8627, 0.6343, 0.3832], ["Si", 0.0026, 0.2456, 0.3405], ["Si", 0.2441, 0.9931, 0.342], ["Si", 0.9965, 0.749, 0.3403], ["Si", 0.25, 0.4963, 0.3394], ["Si", 0.5076, 0.2542, 0.3416], ["Si", 0.7493, 0.004, 0.342], ["Si", 0.4991, 0.7532, 0.3448], ["Si", 0.7453, 0.5004, 0.3417], ["Si", 0.125, 0.125, 0.2979], ["Si", 0.375, 0.375, 0.2979], ["Si", 0.125, 0.625, 0.2979], ["Si", 0.375, 0.875, 0.2979], ["Si", 0.625, 0.125, 0.2979], ["Si", 0.875, 0.375, 0.2979], ["Si", 0.625, 0.625, 0.2979], ["Si", 0.875, 0.875, 0.2979], ["Si", 0.0, 0.0, 0.2553], ["Si", 0.25, 0.25, 0.2553], ["Si", 0.0, 0.5, 0.2553], ["Si", 0.25, 0.75, 0.2553], ["Si", 0.5, 0.0, 0.2553], ["Si", 0.75, 0.25, 0.2553], ["Si", 0.5, 0.5, 0.2553], ["Si", 0.75, 0.75, 0.2553], ["Si", 0.125, 0.375, 0.2128], ["Si", 0.375, 0.125, 0.2128], ["Si", 0.125, 0.875, 0.2128], ["Si", 0.375, 0.625, 0.2128], ["Si", 0.625, 0.375, 0.2128], ["Si", 0.875, 0.125, 0.2128], ["Si", 0.625, 0.875, 0.2128], ["Si", 0.875, 0.625, 0.2128], ["Si", 0.0, 0.25, 0.1702], ["Si", 0.25, 0.0, 0.1702], ["Si", 0.0, 0.75, 0.1702], ["Si", 0.25, 0.5, 0.1702], ["Si", 0.5, 0.25, 0.1702], ["Si", 0.75, 0.0, 0.1702], ["Si", 0.5, 0.75, 0.1702], ["Si", 0.75, 0.5, 0.1702], ["Si", 0.125, 0.125, 0.1277], ["Si", 0.375, 0.375, 0.1277], ["Si", 0.125, 0.625, 0.1277], ["Si", 0.375, 0.875, 0.1277], ["Si", 0.625, 0.125, 0.1277], ["Si", 0.875, 0.375, 0.1277], ["Si", 0.625, 0.625, 0.1277], ["Si", 0.875, 0.875, 0.1277], ["Si", 0.9977, 0.0064, 0.0845], ["Si", 0.2473, 0.2488, 0.0853], ["Si", 0.0055, 0.4993, 0.0857], ["Si", 0.2488, 0.7466, 0.0861], ["Si", 0.5017, 0.0011, 0.0846], ["Si", 0.7505, 0.2486, 0.0823], ["Si", 0.5049, 0.4962, 0.0846], ["Si", 0.752, 0.7478, 0.0854], ["Si", 0.1276, 0.3753, 0.0418], ["Si", 0.3703, 0.1244, 0.043], ["Si", 0.1235, 0.8757, 0.0459], ["Si", 0.3721, 0.617, 0.0445], ["Si", 0.627, 0.3745, 0.0383], ["Si", 0.881, 0.1305, 0.0369], ["Si", 0.6283, 0.8726, 0.0427], ["Si", 0.8851, 0.6271, 0.0443], ["Si", 0.9849, 0.2898, 0.9945], ["Si", 0.2627, 0.9757, 0.0027], ["Si", 0.991, 0.7704, 0.0012], ["Si", 0.2774, 0.4701, 0.9994], ["Si", 0.4779, 0.2582, 0.999], ["Si", 0.7785, 0.9701, 0.0002], ["Si", 0.4725, 0.7666, 0.0061], ["Si", 0.776, 0.496, 0.001], ["Al", 0.9996, 0.2234, 0.9003], ["Al", 0.9911, 0.3651, 0.8211], ["O", 0.1272, 0.1741, 0.541], ["O", 0.6725, 0.2855, 0.7415], ["O", 0.8739, 0.3891, 0.9851], ["O", 0.4868, 0.9111, 0.7683], ["O", 0.0979, 0.5611, 0.6765], ["Al", 0.2129, 0.7534, 0.8572], ["B", 0.4148, 0.7611, 0.563], ["O", 0.0934, 0.5895, 0.4399], ["O", 0.7114, 0.0284, 0.7948], ["O", 0.9334, 0.78, 0.8166], ["Al", 0.4441, 0.679, 0.6462], ["O", 0.0493, 0.2644, 0.9493], ["O", 0.7843, 0.2245, 0.4769], ["Al", 0.2344, 0.4599, 0.6868], ["Al", 0.147, 0.1228, 0.823], ["O", 0.0958, 0.1723, 0.7618], ["O", 0.9938, 0.0514, 0.8218], ["Al", 0.6395, 0.6643, 0.5922], ["Al", 0.4637, 0.4193, 0.6503], ["Al", 0.0364, 0.7101, 0.6821], ["O", 0.9963, 0.9598, 0.751], ["O", 0.9487, 0.3326, 0.6174], ["O", 0.104, 0.3456, 0.6854], ["Al", 0.6207, 0.2223, 0.608], ["Al", 0.7523, 0.2872, 0.5251], ["O", 0.7774, 0.824, 0.7417], ["O", 0.0364, 0.5158, 0.8044], ["O", 0.1057, 0.8702, 0.8744], ["O", 0.5882, 0.4138, 0.686], ["Al", 0.9651, 0.9108, 0.8494], ["Al", 0.6046, 0.6124, 0.7808], ["Al", 0.337, 0.845, 0.4918], ["O", 0.2337, 0.0721, 0.8709], ["O", 0.523, 0.1295, 0.4641], ["O", 0.9446, 0.5637, 0.6129], ["O", 0.0294, 0.7052, 0.7394], ["Al", 0.7757, 0.2753, 0.6985], ["O", 0.9683, 0.8182, 0.6464], ["Al", 0.3777, 0.9951, 0.8624], ["O", 0.7347, 0.2071, 0.6499], ["B", 0.3915, 0.1556, 0.5855], ["O", 0.7709, 0.7389, 0.5863], ["O", 0.2128, 0.7125, 0.8028], ["Al", 0.8095, 0.0531, 0.9041], ["Al", 0.7334, 0.3479, 0.7871], ["O", 0.7503, 0.1932, 0.5734], ["O", 0.4032, 0.9218, 0.4518], ["O", 0.2699, 0.1915, 0.4729], ["O", 0.1322, 0.0571, 0.6903], ["O", 0.6047, 0.7251, 0.89], ["O", 0.6551, 0.7568, 0.808], ["Al", 0.9568, 0.5893, 0.855], ["Al", 0.1683, 0.0823, 0.4969], ["O", 0.5057, 0.7142, 0.9605], ["O", 0.2577, 0.0409, 0.7882], ["Al", 0.7568, 0.3487, 0.8763], ["Al", 0.5707, 0.0532, 0.9305], ["O", 0.0658, 0.7281, 0.9601], ["O", 0.0293, 0.7805, 0.5634], ["O", 0.4519, 0.1805, 0.7442], ["Al", 0.5762, 0.6606, 0.4999], ["O", 0.8271, 0.6648, 0.6902], ["O", 0.3005, 0.7258, 0.9051], ["O", 0.4922, 0.7477, 0.5973], ["O", 0.2555, 0.7222, 0.4741], ["O", 0.5396, 0.3735, 0.6032], ["O", 0.9867, 0.0558, 0.9062], ["O", 0.46, 0.9454, 0.9089], ["O", 0.903, 0.1809, 0.7156], ["B", 0.3837, 0.5462, 0.7597], ["O", 0.7231, 0.0128, 0.9528], ["O", 0.2619, 0.5396, 0.7432], ["Al", 0.9237, 0.7269, 0.5984], ["Al", 0.6316, 0.1199, 0.8322], ["Al", 0.4195, 0.0639, 0.776], ["O", 0.4349, 0.6556, 0.7762], ["Al", 0.0653, 0.2027, 0.7057], ["O", 0.8744, 0.8778, 0.4443], ["O", 0.5113, 0.5442, 0.4712], ["O", 0.3505, 0.8508, 0.8388], ["O", 0.6537, 0.081, 0.8844], ["Al", 0.9626, 0.4416, 0.5731], ["O", 0.3648, 0.3528, 0.6893], ["O", 0.696, 0.7283, 0.4737], ["O", 0.5884, 0.3084, 0.5217], ["O", 0.8218, 0.6517, 0.8782], ["O", 0.7368, 0.5891, 0.9644], ["O", 0.2752, 0.2116, 0.5992], ["O", 0.2049, 0.0045, 0.957], ["Al", 0.2226, 0.3155, 0.5522], ["Al", 0.4485, 0.2238, 0.5015], ["O", 0.226, 0.9402, 0.5179], ["O", 0.8401, 0.4095, 0.5414], ["O", 0.2215, 0.5226, 0.9566], ["B", 0.7537, 0.7171, 0.7186], ["O", 0.884, 0.87, 0.9865], ["O", 0.2951, 0.7581, 0.5691], ["O", 0.8176, 0.91, 0.8738], ["Al", 0.3546, 0.8039, 0.7841], ["O", 0.1704, 0.8153, 0.675], ["Al", 0.935, 0.8175, 0.7633], ["O", 0.3554, 0.5435, 0.6482], ["O", 0.7102, 0.5026, 0.7947], ["O", 0.6786, 0.2742, 0.8325], ["Al", 0.1687, 0.6459, 0.9297], ["O", 0.374, 0.8767, 0.9949], ["O", 0.1164, 0.425, 0.5612], ["O", 0.4647, 0.775, 0.5226], ["O", 0.3792, 0.3657, 0.986], ["O", 0.3672, 0.3643, 0.5329], ["O", 0.518, 0.1746, 0.9589], ["O", 0.1005, 0.6299, 0.8783], ["O", 0.9024, 0.4286, 0.8622], ["O", 0.4847, 0.141, 0.6136], ["O", 0.0486, 0.0458, 0.4648], ["Al", 0.1373, 0.9945, 0.9095], ["Al", 0.8668, 0.1953, 0.6139], ["Al", 0.1665, 0.851, 0.5616], ["Al", 0.4994, 0.3233, 0.7268], ["O", 0.6025, 0.6126, 0.6444], ["Al", 0.704, 0.537, 0.683], ["B", 0.2782, 0.8177, 0.6973], ["O", 0.3901, 0.3594, 0.4426], ["O", 0.6584, 0.4488, 0.8981], ["O", 0.3874, 0.7755, 0.6844], ["O", 0.8373, 0.2205, 0.8978], ["Al", 0.649, 0.8913, 0.7759], ["Al", 0.1282, 0.6114, 0.7715], ["O", 0.2639, 0.8659, 0.7379], ["Al", 0.1566, 0.0023, 0.7436], ["Al", 0.7329, 0.7738, 0.8579], ["O", 0.4027, 0.1284, 0.5445], ["O", 0.8879, 0.2808, 0.7901], ["Al", 0.4593, 0.7749, 0.9132], ["O", 0.4711, 0.0867, 0.829], ["O", 0.9041, 0.3976, 0.4392], ["O", 0.5841, 0.573, 0.5491], ["Al", 0.0766, 0.9468, 0.6482], ["O", 0.6484, 0.6482, 0.7272], ["O", 0.8339, 0.4275, 0.6861], ["O", 0.0828, 0.2596, 0.8505], ["Al", 0.9344, 0.1221, 0.7709], ["Al", 0.5119, 0.4238, 0.5493], ["O", 0.4675, 0.4556, 0.7605], ["Al", 0.1371, 0.1177, 0.5925], ["O", 0.1748, 0.9638, 0.6032], ["Al", 0.9802, 0.4497, 0.6565], ["Al", 0.6942, 0.5948, 0.9127], ["O", 0.9949, 0.0937, 0.622]]}, "structure_after_r2scan": {"lattice_angstrom": [[10.88, 0.0, 0.0], [0.0, 10.88, 0.0], [0.0, 0.0, 31.958]], "sites_fractional": [["Si", 0.9773, 0.976, 0.4253], ["Si", 0.2822, 0.2633, 0.4232], ["Si", 0.9942, 0.4989, 0.4142], ["Si", 0.1999, 0.6909, 0.4277], ["Si", 0.489, 0.0255, 0.4273], ["Si", 0.804, 0.2837, 0.4289], ["Si", 0.4787, 0.4769, 0.4263], ["Si", 0.7623, 0.7823, 0.4296], ["Si", 0.1315, 0.3691, 0.3815], ["Si", 0.3733, 0.126, 0.3775], ["Si", 0.1199, 0.8604, 0.3863], ["Si", 0.3649, 0.616, 0.3848], ["Si", 0.6362, 0.3749, 0.3885], ["Si", 0.8794, 0.1265, 0.384], ["Si", 0.6237, 0.8923, 0.3874], ["Si", 0.8613, 0.6356, 0.3825], ["Si", 0.0031, 0.2459, 0.3399], ["Si", 0.2428, 0.9921, 0.3411], ["Si", 0.9963, 0.749, 0.3399], ["Si", 0.2507, 0.497, 0.3387], ["Si", 0.5075, 0.2552, 0.3409], ["Si", 0.7498, 0.004, 0.3411], ["Si", 0.4992, 0.753, 0.3444], ["Si", 0.746, 0.501, 0.3409], ["Si", 0.125, 0.125, 0.2979], ["Si", 0.375, 0.375, 0.2979], ["Si", 0.125, 0.625, 0.2979], ["Si", 0.375, 0.875, 0.2979], ["Si", 0.625, 0.125, 0.2979], ["Si", 0.875, 0.375, 0.2979], ["Si", 0.625, 0.625, 0.2979], ["Si", 0.875, 0.875, 0.2979], ["Si", 0.0, 0.0, 0.2553], ["Si", 0.25, 0.25, 0.2553], ["Si", 0.0, 0.5, 0.2553], ["Si", 0.25, 0.75, 0.2553], ["Si", 0.5, 0.0, 0.2553], ["Si", 0.75, 0.25, 0.2553], ["Si", 0.5, 0.5, 0.2553], ["Si", 0.75, 0.75, 0.2553], ["Si", 0.125, 0.375, 0.2128], ["Si", 0.375, 0.125, 0.2128], ["Si", 0.125, 0.875, 0.2128], ["Si", 0.375, 0.625, 0.2128], ["Si", 0.625, 0.375, 0.2128], ["Si", 0.875, 0.125, 0.2128], ["Si", 0.625, 0.875, 0.2128], ["Si", 0.875, 0.625, 0.2128], ["Si", 0.0, 0.25, 0.1702], ["Si", 0.25, 0.0, 0.1702], ["Si", 0.0, 0.75, 0.1702], ["Si", 0.25, 0.5, 0.1702], ["Si", 0.5, 0.25, 0.1702], ["Si", 0.75, 0.0, 0.1702], ["Si", 0.5, 0.75, 0.1702], ["Si", 0.75, 0.5, 0.1702], ["Si", 0.125, 0.125, 0.1277], ["Si", 0.375, 0.375, 0.1277], ["Si", 0.125, 0.625, 0.1277], ["Si", 0.375, 0.875, 0.1277], ["Si", 0.625, 0.125, 0.1277], ["Si", 0.875, 0.375, 0.1277], ["Si", 0.625, 0.625, 0.1277], ["Si", 0.875, 0.875, 0.1277], ["Si", 0.9986, 0.0054, 0.0844], ["Si", 0.2476, 0.2482, 0.085], ["Si", 0.005, 0.5, 0.0854], ["Si", 0.2494, 0.7458, 0.0861], ["Si", 0.5013, 0.0009, 0.0844], ["Si", 0.7502, 0.2492, 0.0822], ["Si", 0.5047, 0.4959, 0.0844], ["Si", 0.7523, 0.7478, 0.0851], ["Si", 0.1279, 0.3759, 0.0414], ["Si", 0.3701, 0.1232, 0.0423], ["Si", 0.1241, 0.8739, 0.0457], ["Si", 0.3713, 0.616, 0.044], ["Si", 0.627, 0.3749, 0.0377], ["Si", 0.881, 0.1302, 0.0368], ["Si", 0.6276, 0.8722, 0.0419], ["Si", 0.8845, 0.6272, 0.0435], ["Si", 0.9847, 0.2888, 0.9949], ["Si", 0.2643, 0.9723, 0.0026], ["Si", 0.9913, 0.7705, 0.0007], ["Si", 0.2772, 0.4698, 0.9985], ["Si", 0.477, 0.2593, 0.9991], ["Si", 0.78, 0.9694, 0.0005], ["Si", 0.473, 0.764, 0.0056], ["Si", 0.7771, 0.4944, 0.0003], ["Al", 0.997, 0.2257, 0.9006], ["Al", 0.9913, 0.3671, 0.8198], ["O", 0.1233, 0.1796, 0.538], ["O", 0.6709, 0.2887, 0.7393], ["O", 0.8746, 0.3878, 0.9835], ["O", 0.4791, 0.9199, 0.7681], ["O", 0.0965, 0.5669, 0.6732], ["Al", 0.2092, 0.7572, 0.8565], ["B", 0.41, 0.767, 0.5611], ["O", 0.0913, 0.5897, 0.4395], ["O", 0.701, 0.0295, 0.7951], ["O", 0.927, 0.7924, 0.8122], ["Al", 0.4389, 0.6874, 0.6442], ["O", 0.049, 0.2628, 0.9493], ["O", 0.7818, 0.2265, 0.4746], ["Al", 0.232, 0.4649, 0.6837], ["Al", 0.1469, 0.1206, 0.8267], ["O", 0.0952, 0.1798, 0.7536], ["O", 0.9962, 0.0552, 0.818], ["Al", 0.635, 0.6703, 0.5905], ["Al", 0.4635, 0.4294, 0.6479], ["Al", 0.0465, 0.7181, 0.6797], ["O", 0.991, 0.9689, 0.7463], ["O", 0.9412, 0.3396, 0.6143], ["O", 0.1029, 0.3511, 0.6794], ["Al", 0.6157, 0.2304, 0.6045], ["Al", 0.7468, 0.2934, 0.5217], ["O", 0.7675, 0.831, 0.7394], ["O", 0.0336, 0.5202, 0.8035], ["O", 0.0997, 0.8728, 0.8725], ["O", 0.5872, 0.4171, 0.684], ["Al", 0.9611, 0.9164, 0.8466], ["Al", 0.5978, 0.6123, 0.7791], ["Al", 0.3341, 0.8495, 0.4884], ["O", 0.2315, 0.0703, 0.8726], ["O", 0.5207, 0.1286, 0.4623], ["O", 0.9425, 0.5695, 0.6096], ["O", 0.0263, 0.7129, 0.7362], ["Al", 0.7698, 0.2843, 0.6951], ["O", 0.9709, 0.8214, 0.6448], ["Al", 0.3771, 0.997, 0.8642], ["O", 0.7287, 0.2149, 0.6467], ["B", 0.3873, 0.165, 0.5823], ["O", 0.7664, 0.7471, 0.5872], ["O", 0.2056, 0.7221, 0.8013], ["Al", 0.8072, 0.0543, 0.9039], ["Al", 0.7324, 0.3484, 0.7853], ["O", 0.7451, 0.2006, 0.5702], ["O", 0.4036, 0.9202, 0.4482], ["O", 0.2647, 0.1948, 0.47], ["O", 0.1295, 0.0604, 0.6857], ["O", 0.603, 0.7287, 0.8889], ["O", 0.6491, 0.7578, 0.8066], ["Al", 0.956, 0.587, 0.8558], ["Al", 0.1642, 0.0869, 0.4942], ["O", 0.5069, 0.7087, 0.96], ["O", 0.2504, 0.052, 0.7876], ["Al", 0.7537, 0.3499, 0.8756], ["Al", 0.5718, 0.0541, 0.9317], ["O", 0.0645, 0.7301, 0.9585], ["O", 0.0246, 0.7877, 0.5614], ["O", 0.4457, 0.1948, 0.7468], ["Al", 0.5724, 0.6654, 0.4975], ["O", 0.8121, 0.6744, 0.6867], ["O", 0.2993, 0.7286, 0.9038], ["O", 0.4886, 0.755, 0.5954], ["O", 0.2525, 0.7243, 0.4733], ["O", 0.5353, 0.3815, 0.6002], ["O", 0.9836, 0.0575, 0.9041], ["O", 0.4618, 0.9454, 0.909], ["O", 0.899, 0.1906, 0.711], ["B", 0.3775, 0.5567, 0.7575], ["O", 0.724, 0.0127, 0.9525], ["O", 0.2559, 0.5469, 0.7415], ["Al", 0.9207, 0.7324, 0.5966], ["Al", 0.627, 0.1225, 0.8328], ["Al", 0.4137, 0.0739, 0.7771], ["O", 0.4265, 0.6653, 0.7746], ["Al", 0.0608, 0.2079, 0.6989], ["O", 0.8732, 0.8779, 0.4431], ["O", 0.509, 0.5444, 0.4708], ["O", 0.3449, 0.8581, 0.8378], ["O", 0.6509, 0.0841, 0.8846], ["Al", 0.9574, 0.4473, 0.5697], ["O", 0.3644, 0.3605, 0.6869], ["O", 0.6925, 0.7316, 0.4715], ["O", 0.5833, 0.316, 0.5182], ["O", 0.8197, 0.6538, 0.8757], ["O", 0.741, 0.5841, 0.962], ["O", 0.2703, 0.2194, 0.5964], ["O", 0.2026, 0.0007, 0.9571], ["Al", 0.2196, 0.3217, 0.5486], ["Al", 0.4444, 0.2324, 0.496], ["O", 0.2244, 0.9449, 0.5151], ["O", 0.8334, 0.4168, 0.5386], ["O", 0.2218, 0.5224, 0.9553], ["B", 0.7425, 0.7239, 0.7165], ["O", 0.8851, 0.8708, 0.9849], ["O", 0.2909, 0.7646, 0.5685], ["O", 0.8145, 0.9139, 0.8716], ["Al", 0.3477, 0.8138, 0.7834], ["O", 0.1766, 0.8216, 0.6718], ["Al", 0.9288, 0.8269, 0.7593], ["O", 0.3511, 0.5516, 0.6469], ["O", 0.7064, 0.5034, 0.7916], ["O", 0.6792, 0.2753, 0.831], ["Al", 0.1689, 0.6471, 0.9293], ["O", 0.3744, 0.8732, 0.9918], ["O", 0.1107, 0.4281, 0.5586], ["O", 0.4595, 0.7796, 0.5208], ["O", 0.3789, 0.3658, 0.9845], ["O", 0.3614, 0.3763, 0.5303], ["O", 0.5181, 0.1777, 0.9583], ["O", 0.0999, 0.6314, 0.8774], ["O", 0.9012, 0.4282, 0.8611], ["O", 0.4806, 0.148, 0.6102], ["O", 0.0435, 0.0462, 0.4636], ["Al", 0.1312, 0.9906, 0.9106], ["Al", 0.8605, 0.2016, 0.6106], ["Al", 0.1628, 0.8564, 0.5581], ["Al", 0.4962, 0.3315, 0.7253], ["O", 0.5939, 0.6135, 0.6419], ["Al", 0.699, 0.5435, 0.6809], ["B", 0.2807, 0.8278, 0.696], ["O", 0.3954, 0.354, 0.4429], ["O", 0.6538, 0.4536, 0.8943], ["O", 0.3906, 0.7844, 0.684], ["O", 0.835, 0.2224, 0.8969], ["Al", 0.6406, 0.8942, 0.7755], ["Al", 0.1217, 0.6196, 0.7706], ["O", 0.2607, 0.878, 0.7361], ["Al", 0.1527, 0.0166, 0.7409], ["Al", 0.7301, 0.7763, 0.8562], ["O", 0.3972, 0.1424, 0.5411], ["O", 0.8891, 0.2844, 0.7876], ["Al", 0.4585, 0.7753, 0.9141], ["O", 0.4651, 0.0923, 0.8302], ["O", 0.9038, 0.3977, 0.4377], ["O", 0.5811, 0.5807, 0.5473], ["Al", 0.0752, 0.9529, 0.6448], ["O", 0.6397, 0.6522, 0.7259], ["O", 0.8301, 0.4361, 0.6828], ["O", 0.0814, 0.2605, 0.8499], ["Al", 0.9394, 0.1314, 0.7663], ["Al", 0.507, 0.4321, 0.5453], ["O", 0.4653, 0.4689, 0.7576], ["Al", 0.1329, 0.1251, 0.5894], ["O", 0.1695, 0.9706, 0.5994], ["Al", 0.977, 0.4569, 0.6529], ["Al", 0.6906, 0.5971, 0.9116], ["O", 0.9903, 0.1014, 0.619]]}, "definitions": "The barrier for holes is the channel's valence edge less the insulator's, and that for electrons is the insulator's conduction edge less the channel's. By our own rule, the glass's valence edge passes over one filled level for every 20 anions, which in oxides usually puts it 0.2 to 0.7 eV under the highest, and with nitrogen can put it further. Its conduction edge passes over up to as many empty levels that are spread over fewer than ten atoms.", "run_times": ["r²SCAN and HSE06 on the channel's crystal in our DFT code (8 atoms): 26 s on 16 vCPUs (Intel Xeon).", "melt, quench and vibrations of the glass with PET-MAD, 6 runs (125 atoms): 1,231 to 2,042 s each on 4 vCPUs (AMD EPYC, Intel Xeon).", "r²SCAN relaxation of the glass in our DFT code, 6 runs (125 atoms): 107 to 1,003 s each on 16 vCPUs (AMD EPYC, Intel Xeon).", "levels of the glass in our DFT code, once with HSE06 and twice with dielectric-dependent PBE0, 6 runs (125 atoms): 132 to 288 s each on 16 vCPUs (AMD EPYC, Intel Xeon).", "melt and quench of the insulator on the channel with PET-MAD, 10 runs (239 atoms): 519 to 1,408 s each on 16 vCPUs (AMD EPYC, Intel Xeon).", "r²SCAN relaxation of the stack in our DFT code, 10 runs (239 atoms): 69 to 215 s each on 16 vCPUs (AMD EPYC, Intel Xeon)."]}